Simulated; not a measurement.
{"formula": "Ca4In3Ga", "space_group": "P4/mmm", "property": "optical response and colour of a metal", "method": {"name": "r²SCAN", "program": "dft", "known_error": "In our tests on 21 metals, its reflectance near 633 nm missed the measured one by 4 percentage points in the median, but by 19 to 28 in copper, TiN and AuAl₂, and in an earlier test by 38 in VN."}, "notes": ["The spectrum is that of independent particles, without local fields or spin–orbit coupling. The free electrons' damping isn't calculated, but taken as 0.1 eV. The transitions between bands are smeared by 0.1 eV, and their lifetimes, which would smooth peaks and dips, are left out.", "A reflectance is a flat surface's at normal incidence, and the colour is that of its mirror reflection in daylight. They and ε are means over polarisations. The film is free-standing and has that mean ε, and the sunlight is AM1.5G. The sphere is far smaller than the wavelength, and a value for a range is a mean over photon energy. The dip is the lowest clear local minimum from 390 to 750 nm, and its place is only rough.", "The lowest plasmon is taken as the first energy at which ε₁ rises through zero with an ε₂ under 2, or under 5 if that zero is sharp. The strongest peak of energy loss can lie far higher. Over 8 eV ε₁ often grazes zero, so the plasmon can be many eV wide, and another zero could have counted. Its energy hasn't been tested against measurement."], "structure": {"cell": {"a": 3.788, "c": 15.232}, "sites": [["Ca", "2g", 0, 0, 0.1273], ["Ca", "2g", 0, 0, 0.3849], ["In", "1c", 0.5, 0.5, 0], ["In", "2h", 0.5, 0.5, 0.2557], ["Ga", "1d", 0.5, 0.5, 0.5]], "relaxed_in": "r²SCAN", "starting_structure": "a calculated one from the Alexandria database"}, "values": {"unscreened_plasma_energy_of_free_electrons_eV": 5.98, "least_unscreened_plasma_energy_over_polarisations_eV": 5.68, "polarisation_of_plasmon_and_onset": "none, as they are those of the mean ε", "lowest_plasmon_eV": 10.89, "interband_onset_eV": null, "reflectance_percent": {"450 nm": 57, "550 nm": 60, "633 nm": 70, "650 nm": 70}, "permittivity_at_633_nm": {"ε1": -12, "ε2": 11}, "dip_in_reflectance": {"wavelength_nm": 500, "reflectance_percent": 47}, "interband_ε2": {"0.5 eV": 9.6, "0.75 eV": 9.7, "1 eV": 12, "1.25 eV": 17, "1.5 eV": 20, "2 eV": 10, "3 eV": 8.4, "5 eV": 5.1}, "plasmonic_quality_−ε1/ε2_at_633_nm": 1.0, "colour_CIELAB": {"L*": 82, "a*": 9, "b*": 5, "C*": 10}, "sunlight_absorbed_by_an_opaque_piece_percent": 32, "daylight_through_a_10_nm_film_percent": 41, "width_of_hyperbolic_range_eV": 0.0, "absorption_of_a_small_sphere_in_water_um2_per_um3": {"400 to 700 nm": 24, "700 to 1350 nm": 5.8}, "mean_interband_ε2_from_800_to_2500_nm": 14}, "ground_state": {"method": "r²SCAN", "program": "dft", "energy_above_hull_meV_per_atom": 23, "magnetic_order": "none"}, "notes_on_the_results": {"notes": ["The free electrons' plasma energy is 5.98 eV (6.1 across c and 5.7 along c). With the transitions between bands, the lowest plasmon lies at 10.89 eV, where the mean ε₁ rises through zero and ε₂, with the free electrons' part, is 0.38.", "Up to 8 eV, the mean ε₂ of the transitions between bands has local peaks of 20 at 1.5 eV, 12 at 2.7 eV, 5.2 at 5.1 eV and 2.4 at 7.6 eV. It is already over 1 at 0.3 eV, the lowest energy that is looked at, so no onset is given. A clear window, in which it stays under 1 just above the plasmon, is looked for only where the plasmon lies under 5 eV.", "Between 0.5 and 5 eV, a small sphere of it in water absorbs with its most prominent peak at 2.38 eV, where its cross-section for each volume is 32 μm² per μm³ and ε is −3.8 + 7.9i for the polarisation that absorbs most. By 5 eV that cross-section has risen further, to 90. The sphere's plasmon needs ε₁ near −3.5 and a small ε₂."]}, "run_times": {"this_property": ["r²SCAN single point with independent-particle optics (8 atoms, 256 k-points, 128-point k-mesh for the optics, 130 bands, k·p interpolation between the k-points): 71 s on 4 vCPUs (AMD EPYC)."]}}